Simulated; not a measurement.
{"formula": "C9H11ClCuN6", "space_group": "Pmn2_1", "property": "Bader charges", "method": {"name": "r²SCAN+rVV10, with Bader's analysis of the density", "program": "our DFT code", "known_error": "In our tests on over 100 crystals, our DFT code's and VASP's mean charges of an element differed by 0.01 e in the median, and by about 0.3 e at most, in perchlorates, where our DFT code's match a calculation with all the electrons."}, "notes": ["Sites are numbered by element in the order of the structure's list, and are given only where an element's atoms differ by 0.05 e or more.", "A Bader charge is not an oxidation state: in a salt it's usually smaller, and in an alloy it also counts how the atoms share the space.", "Our own script averages the atoms' charges, and gives any maximum of the density on a bond between two like atoms of a non-metal or metalloid to those atoms.", "The remaining notes are on the crystal's structure and ground state.", "r²SCAN binds monovalent Cu in halides too weakly against divalent Cu and the metal, by 0.3 to 0.5 eV for each Cu atom in our tests against measurement. So it makes the real CuCl, CuBr and CuI unstable, and halides with less Cu too stable.", "Without a U, the gap in r²SCAN+rVV10 of a compound with moments on an open d shell can be several times too narrow.", "r²SCAN+rVV10 can choose the wrong magnetic order, or give one to a crystal that really has none."], "values": {"mean_charges_e": {"Cu": 1.13, "C": 0.61, "N": -1.32, "H": 0.18, "Cl": -0.76}, "charges_of_unlike_sites_e": {"C1": 0.38, "C2": 1.04, "C3": 0.36, "C4": 0.37, "C5": 1.07, "C6": 0.43, "N1": -1.31, "N2": -1.31, "N3": -1.29, "N4": -1.36, "H1": 0.1, "H2": 0.08, "H3": 0.1, "H4": 0.12, "H5": 0.51, "H6": 0.14, "H7": 0.1}, "mean_basin_volumes_Å3": {"Cu": 11.0, "C": 10.5, "N": 13.3, "H": 5.6, "Cl": 34.1}}, "structure": {"cell": {"a": 13.534, "b": 6.072, "c": 7.02}, "sites": [["Cu", "2a", 0, 0.1819, -0.0036], ["C", "2a", 0, 0.5679, 0.2264], ["C", "2a", 0, 0.6836, 0.9349], ["C", "2a", 0, 0.7937, 0.2285], ["C", "4b", 0.1943, 0.6948, 0.5435], ["C", "4b", 0.2079, 0.0225, 0.0961], ["C", "4b", 0.2106, 0.3614, 0.0009], ["N", "2a", 0, 0.5003, 0.0406], ["N", "2a", 0, 0.8652, 0.0432], ["N", "4b", 0.1498, 0.1838, 0.0346], ["N", "4b", 0.1977, 0.9095, 0.6039], ["H", "2a", 0, 0.4502, 0.3419], ["H", "2a", 0, 0.6846, 0.7813], ["H", "2a", 0, 0.9088, 0.3461], ["H", "4b", 0.1269, 0.6012, 0.5368], ["H", "4b", 0.1377, 1.0061, 0.6364], ["H", "4b", 0.1842, 0.8601, 0.138], ["H", "4b", 0.182, 0.5148, 0.9475], ["Cl", "2a", 0, 0.1967, 0.6348]], "relaxed_in": "r²SCAN+rVV10", "starting_structure": "a measured one from the Crystallography Open Database"}, "ground_state": {"method": "r²SCAN+rVV10", "program": "our DFT code", "energy_above_hull_meV_per_atom": 191, "magnetic_order": "antiferromagnetic"}, "notes_on_the_results": {"notes": ["The basins leave out 3% of the cell, where the density is under 0.001 electrons per bohr³.", "The remaining notes are on the crystal's structure and ground state.", "Its volume ends 5% smaller than in the measured structure from which it began. The calculation leaves out thermal and zero-point expansion."]}, "run_times": {"this_property": ["Our DFT code, r²SCAN+rVV10 single point with Bader charges (112 atoms, 32 k-points, spin-polarised): 5.7 min on 16 vCPUs (AMD EPYC)."]}}